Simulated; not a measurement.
{"formula": "CaI2·2H2O", "space_group": "C2/m", "property": "lattice thermal conductivity", "of": {"temperature_K": 300}, "method": {"name": "the phonons' Boltzmann equation with three-phonon, four-phonon and isotope scattering, and wave-like tunnelling between branches, on forces from r²SCAN+rVV10", "program": "The DFT code, phono3py 4.13 and FourPhonon 1.3, with our own scripts for the force constants", "known_error": "In our tests near 300 K, some in PBEsol, crystals that were too anharmonic for this method or had imaginary modes came out at 0.3 to 4 times the measured value."}, "notes": ["The crystal is taken as perfectly ordered, and any mixing of its elements on one kind of site, as in a solid solution, would usually lower the conductivity, and greatly if their masses differ widely.", "Wavevectors q are in the reciprocal axes of the conventional cell.", "The values leave out spin–orbit coupling.", "The remaining notes are on the crystal's structure and ground state.", "The gap in r²SCAN+rVV10 is typically 20 to 30% too narrow, by our tests.", "With spin–orbit coupling a gap in r²SCAN+rVV10 is usually too narrow, so it needn't be nearer the real one than the gap without."], "caution": "Some of these results are doubtful; see the notes after them.", "structure": {"cell": {"a": 8.577, "b": 9.366, "c": 4.432, "beta": 97.47}, "sites": [["Ca", "2a", 0, 0, 0], ["O", "4g", 0, 0.2458, 0], ["H", "8j", 0.0679, 0.3085, 0.1341], ["I", "4i", 0.2598, 0, 0.5565]], "relaxed_in": "r²SCAN+rVV10", "starting_structure": "a calculated one, made by putting other elements into a structure from the Materials Project or the Crystallography Open Database and relaxing it with the learned potential PET-OMat"}, "values": {"conductivity_W_per_m_K": null}, "ground_state": {"method": "r²SCAN+rVV10", "program": "dft", "energy_above_hull_meV_per_atom": 3, "magnetic_order": "none"}, "notes_on_the_results": {"notes": ["The conductivity isn't settled, since the calculation gives its phonons a mean width of 46.5% of their frequencies, counting none as over 100%, which is too wide for the method, whose limit is 8%. That width may be the method's error, since the crystal has stiff bonds, with phonons up to 3645 cm⁻¹, and where such bonds swing, as in a molecular ion, this method can overstate four-phonon scattering. Without four-phonon scattering, whose calculated rates are unsure once they are so high, the mean width would be 4.5%. The fitted force constants give no imaginary phonon.", "Much of the heat would pass by tunnelling between modes, which this method overestimates in a crystal of weakly bound layers, chains or molecules. The solution itself came to 2.90 W/(m K), as a mean over directions. That and the figures below may be far off, and count as no values. In our tests, crystals that were too anharmonic mostly came out at 0.4 to 0.9 times their measured conductivities, but CuI at 4 times. The force constants were fitted to the forces in 158 randomly displaced supercells, with Born charges found by perturbation theory with r²SCAN.", "By direction, the solution came to 2.40 W/(m K) along a, 3.05 along b and 2.58 along c, and its principal values are 0.24, 3.05 and 5.42. The lowest lies 40° from a. The lowest isn't settled, since much of it is tunnelling between modes, which this method overestimates across weakly bound layers or chains. The middle principal value, 3.05, may be too high, since 95% of it is tunnelling between modes, which this method overestimates across weakly bound chains or molecules.", "The heat capacity is 1.46 MJ/(m³ K). In displacements as large as classical thermal motion's, the cubic forces are 25% of the harmonic ones. The strongest bonds set that figure, which says little of a loosely held atom. Over all the modes, most of which carry little heat, the phonons' widths are on average 46.5% of their frequencies, and would be 4.5% without four-phonon scattering. Four-phonon collisions make 71% of the scattering of those that carry the heat.", "Half of the heat is carried by phonons below 29 cm⁻¹, and nine tenths below 83, in a spectrum that reaches 3645 and whose widest gap runs from 1631 to 3548. Half is carried by free paths of over 2.8 nm, in modes that hold 1.3% of the heat capacity. Half is carried by phonons that are faster than 1.4 km/s, and half by those that live longer than 1.8 ps. These medians follow whichever modes still carry the heat, so more scattering can raise them.", "By frequency, in steps of 20 cm⁻¹ from zero, the shares of the heat are 34, 33, 17, 4, 4, 1, 0, 0 and 3%, with 2% above 180. By branch, counted from the lowest at each wavevector, the first 6 carry 22, 18, 26, 20, 3 and 2%, and the other 21 together 10%.", "These are the 8 modes with the largest shares of the heat on this mesh of 1,274 wavevectors, each with its number of equivalent wavevectors, its frequency, speed and lifetime, and their joint share: branch 3 at q = (0, 0, 1/13), ×2, 19 cm⁻¹, 3.3 km/s, 11 ps, 4.4%; branch 3 at q = (1/7, 0, 0), ×2, 17 cm⁻¹, 3.1 km/s, 10 ps, 3.5%; branch 3 at q = (0, 1/7, 1/13), ×4, 23 cm⁻¹, 3.2 km/s, 4.4 ps, 2.6%; branch 3 at q = (1/7, 1/7, 0), ×4, 22 cm⁻¹, 3.0 km/s, 4.3 ps, 2.3%; branch 2 at q = (1/7, 1/7, −1/13), ×4, 16 cm⁻¹, 2.4 km/s, 6.1 ps, 1.9%; branch 1 at q = (0, 0, 1/13), ×2, 7 cm⁻¹, 1.4 km/s, 25 ps, 1.7%; branch 1 at q = (1/7, 0, 0), ×2, 8 cm⁻¹, 1.5 km/s, 21 ps, 1.6%; branch 3 at q = (1/7, 1/7, −1/13), ×4, 20 cm⁻¹, 2.2 km/s, 4.5 ps, 1.2%. The modes nearest Γ also stand for the longer waves that the mesh misses, so their shares, and those of the lowest frequencies, depend on the mesh. The four-phonon rates are sampled at random, so the lifetime and share of a mode that is scattered mostly that way can be far off.", "It would be 29% higher without four-phonon scattering, the same with one isotope of each element, and the same by relaxation times, which treat every collision as resisting the flow. Tunnelling between modes gives 93% of it, or 2.7 W/(m K), which is left out of the shares of the heat above. In grains of 100 nm, whose walls scatter every phonon, it is 2.89 W/(m K), or 100% as much. That includes 2.7 W/(m K) of tunnelling, which was calculated again with the walls' scattering added to the modes' widths. Of the heat in those grains, tunnelling aside, half is carried below 31 cm⁻¹ and nine tenths below 86, and the lowest three branches carry 64%. Tunnelling isn't calculated again for the mean values without four-phonon scattering and with one isotope of each element, but is held at 2.7 W/(m K).", "By the fitted force constants, the lowest optical mode at Γ is 25 cm⁻¹, moving the atoms mostly along b, with 82% of its kinetic energy on I and 16% on O; and the lowest mode of the waves that double the cell, at q = (1/2, 1/2, 0), is 19 cm⁻¹, with 79% of its kinetic energy on I and 13% on Ca. Under 40 cm⁻¹ the fit can be off by tens of cm⁻¹, and can hide a weak instability. A mode can be low because its atoms are heavy, so these shares needn't show which atom is held most loosely.", "At 300 K its phonons are strongly damped. Heat then also shifts their frequencies, which is left out, and can change the value by a third or more. The widths and the four-phonon share may be too high, and the conductivity too low, since the crystal has stiff bonds, with phonons up to 3645 cm⁻¹, and where such bonds swing, as in a molecular ion, this method can overstate four-phonon scattering. Hydrogen's zero-point motion is large, and its effect on the force constants is left out. In our test, r²SCAN gave LiH 1.5 times its measured conductivity, and NaH 3 times a pressed pellet's.", "A separate calculation of its harmonic spectrum, by frozen waves, found no imaginary mode at its own wavevectors."]}, "run_times": {"this_property": ["Drawing of randomly displaced supercells: 2 s on 4 vCPUs (AMD EPYC).", "r²SCAN+rVV10 single point, 94 runs: from 9 s (27 atoms, 4 k-points) to 36 s (45 atoms, 4 k-points) on 4 vCPUs (Intel Xeon), summing to 28 min.", "r²SCAN+rVV10 single point, 68 runs: from 4 s (45 atoms, 6 k-points) to 18 s (45 atoms, 2×2×2 k-mesh) on 16 vCPUs, summing to 12 min.", "r²SCAN DFPT permittivity and Born charges with their ground state (9 atoms, 54 k-points, further k-points of its own for the field's response): 11 s on 16 vCPUs (Intel Xeon).", "phono3py and FourPhonon, phonon Boltzmann transport with three-phonon scattering and randomly sampled four-phonon processes, after a fit of force constants to given forces (9 atoms, 1,274 three-phonon q-points): 7.5 min on 16 vCPUs (AMD EPYC).", "Together these used 7.2 vCPU-hours."]}}